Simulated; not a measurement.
{"formula": "Bi2O3", "space_group": "P2_1/c", "property": "relaxed structure and ground state", "method": {"name": "r²SCAN", "program": "dft", "spin_orbit_shift_from": {"band gap": "r²SCAN+SOC", "formation energy": "r²SCAN+SOC"}, "in_general": "The crystal is relaxed with density functional theory in a plane-wave PAW code, using r²SCAN, a meta-GGA functional, with spin. DFT starts from a learned potential's guess (PET-MAD or PET-OMat) where that lies near the starting structure, and from the starting structure too where the guess goes far. A few collinear magnetic orders are tried wherever a moment survives, and the relaxation keeps the starting symmetry unless such an order lowers it. All this is at 0 K, for perfectly ordered crystals, without zero-point energy, spin–orbit coupling, a Hubbard U or long-range dispersion forces."}, "values": {"volume_Å3_per_atom": 16.7, "density_g_per_cm3": 9.27, "formation_energy_eV_per_atom": -1.284, "cohesive_energy_eV_per_atom": 3.9, "band_gap_eV": 2.76, "least_direct_gap_eV": 2.97, "formation_energy_with_spin_orbit_eV_per_atom": -1.111, "band_gap_with_spin_orbit_eV": 2.48, "magnetic_order": "none"}, "structure": {"cell": {"a": 5.87, "b": 8.222, "c": 7.514, "beta": 112.94}, "sites": [["Bi", "4e", 0.0239, 0.1821, 0.3623], ["Bi", "4e", 0.4589, 0.5419, 0.723], ["O", "4e", 0.232, 0.5288, 0.9911], ["O", "4e", 0.2652, 0.5478, 0.3731], ["O", "4e", 0.277, 0.1963, 0.2084]], "relaxed_in": "r²SCAN", "starting_structure": "a measured one from the Crystallography Open Database", "before_relaxation": {"space_group": "P2_1/c", "cell": {"a": 5.844, "b": 8.157, "c": 7.503, "beta": 112.97}, "sites": [["Bi", "4e", 0.0227, 0.1837, 0.3615], ["Bi", "4e", 0.4599, 0.5426, 0.7238], ["O", "4e", 0.232, 0.5283, 0.9894], ["O", "4e", 0.2649, 0.5477, 0.3728], ["O", "4e", 0.2771, 0.1957, 0.2074]]}}, "measured": ["Measured at an unlisted temperature: a = 5.844 Å, b = 8.157 Å, c = 7.503 Å and β = 112.97° (Ivanov et al., Powder Diffraction 16, 227, 2001; COD 1526458). The relaxed volume is 1.4% larger. In the measured cell, the relaxed fractional coordinates put every atom within 0.02 Å of its measured place."], "notes_on_the_results": {"notes": ["Relaxed Bi₂O₃: space group P2_1/c, 20 atoms in the primitive cell, 16.70 Å³ per atom, 9.27 g/cm³", "Neighbours: Bi1 has 5 O (3 at 2.13 to 2.21 and 2 at 2.52 to 2.64 Å). Bi2 has 6 O at 2.15 to 2.82 Å. O1 has 4 Bi at 2.13 to 2.82 Å. O2 has 3 Bi (1 at 2.15, 1 at 2.21 and 1 at 2.42 Å). O3 has 4 Bi (2 at 2.21, 1 at 2.59 and 1 at 2.64 Å, the nearest two 110° apart). The shortest Bi–Bi distance is 3.49 Å.", "Formation energy: −1.284 eV per atom, from rhombohedral Bi (space group R-3m) and O₂ molecules.", "Magnetism: no moments survive from a start with parallel spins.", "Band gap (r²SCAN): 2.76 eV, indirect, from a point near k = (0.14, 0, −0.52) to Γ. The least direct gap is 2.97 eV, at a point near k = (0.26, 0, 0.28). Here k is in the reciprocal axes of the conventional cell.", "Band gap in r²SCAN, with spin–orbit coupling: 2.48 eV, against 2.76 eV without it. With it the least direct gap is 2.63 eV.", "In r²SCAN the coupling raises the formation energy by 0.173 eV per atom, to −1.111."]}, "run_times": {"this_calculation": ["r²SCAN single point, 2 runs (20 atoms): 9 s (20 k-points) and 64 s (36 k-points, spin-polarised) on 4 vCPUs (Intel Xeon).", "r²SCAN single point (20 atoms, 120 k-points): 9 s on 16 vCPUs (Intel Xeon).", "r²SCAN relaxation (20 atoms, 36 k-points, 8 steps): 26 s on 16 vCPUs (Intel Xeon).", "r²SCAN single point with band energies, 2 runs (20 atoms, 36 k-points): 14 s (bands at 89 k-points) and 22 s (bands at 36 k-points) on 16 vCPUs (Intel Xeon).", "r²SCAN single point with band energies, 2 runs (20 atoms, 36 k-points, bands at 10 k-points): 14 to 17 s each on 4 vCPUs (Intel Xeon).", "r²SCAN+SOC single point with band energies, 2 runs (20 atoms, 20 k-points): 86 s (bands at 17 k-points) and 11 min (with a search for the band edges over many further k-points) on 16 vCPUs (Intel Xeon).", "Together these used 3.8 vCPU-hours."]}}